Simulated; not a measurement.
{"formula": "Ga2S3", "space_group": "Cc", "property": "point defect", "of": {"defect": "Ga on S's site", "site": ["S", "4a", 0.202, 0.0894, 0.6343]}, "method": {"name": "HSE06 supercell at one k-point, with the atoms held where r²SCAN left them after a search in PBEsol, and corrected for its size", "program": "VASP 6.6.1, with our DFT code for the band gap and the permittivities, and pydefect 0.10.1 for the correction", "known_error": "This sort of defect wasn't checked systematically, but donors' levels deeper than 0.1 eV were 0.3 eV from measured ones on average, and anion vacancies' 0.5 eV."}, "notes": ["The remaining notes are on the crystal's structure and ground state.", "The gap in r²SCAN is typically 20 to 30% too narrow, by our tests."], "caution": "Some of these results are doubtful; see the notes after them.", "structure": {"cell": {"a": 11.254, "b": 6.459, "c": 7.059, "beta": 121.07}, "sites": [["Ga", "4a", 0, 0.0663, 0], ["Ga", "4a", 0.159, 0.4024, 0.4902], ["S", "4a", 0.0304, 0.4128, 0.1076], ["S", "4a", 0.202, 0.0894, 0.6343], ["S", "4a", 0.3631, 0.4129, 0.117]], "relaxed_in": "r²SCAN", "starting_structure": "a measured one from the Crystallography Open Database"}, "values": {"host_band_gap_eV": 2.94, "stable_charges": [3, 1, 0, -1], "further_charges_may_be_stable": true, "transition_levels": [{"charges": "+3/+1", "above_valence_band_eV": 0.61, "below_conduction_band_eV": 2.34}, {"charges": "+1/0", "above_valence_band_eV": 1.75, "below_conduction_band_eV": 1.19}, {"charges": "0/-1", "above_valence_band_eV": 2.04, "below_conduction_band_eV": 0.91}]}, "ground_state": {"method": "r²SCAN", "program": "our DFT code", "energy_above_hull_meV_per_atom": 0, "magnetic_order": "none"}, "notes_on_the_results": {"notes": ["Charges from +3 to −3 were calculated, in a supercell of 50 atoms whose images lie 9.7 Å apart. There, at one mean-value k-point, away from Γ, VASP relaxed 21 defect structures with PBEsol, and then, with r²SCAN, the best at each charge that the defect held. A relaxation stops, often at its first step in the second functional, once it is predicted to gain under 4 meV more in the first or 8 meV in the second, and that gain is counted. One that runs out of steps may have up to 50 meV left. The size correction (after Kumagai and Oba) uses a static permittivity of 7.8 to 11.7 by axis. Of three sites it is on the one that is lowest at a charge of −3, by 0.14 and 0.22 eV in PBEsol. Its other charges were started only there, and on another site its levels may differ.", "VASP then ran HSE06 on seven of the defect's structures and on the perfect cell, with the atoms held. Those are the states that were stable in r²SCAN or might become so, and the hybrid hasn't tested any other charge. The valence-band top is the perfect cell's highest level, moved by r²SCAN's step from its k-point to the true top, and the gap of 2.9 eV is HSE06's by our DFT code.", "As the Fermi level rises through the gap, the defect's charge goes from +3 to +1, then 0, then −1. (+3/+1) lies 0.61 eV above the valence-band top and 2.34 eV below the conduction-band bottom. It takes more than one electron at once (negative U), and there the charge +2 lies 0.25 eV higher. (+1/0) lies 1.75 eV above the valence-band top and 1.19 eV below the conduction-band bottom. (0/−1) lies 2.04 eV above the valence-band top and 0.91 eV below the conduction-band bottom.", "Counting from the valence-band top, the study from r²SCAN's energies, in the same gap, has (+3/+1) at 0.51 eV; (+1/0) at 1.65 eV; (0/−1) at 2.02 eV.", "At a charge of −1, it has 2 Ga at 2.52 to 2.55 Å and 2 S at 3.02 to 3.06 Å, where S had 2 Ga at 2.20 Å, and lies 0.8 Å off the site. At a charge of 0, with one unpaired electron and 46% of the atoms' spin on one Ga, it has 2 Ga at 2.46 to 2.50 Å and 1 S at 2.62 Å, where S had 2 Ga at 2.20 Å, and lies 0.9 Å off the site. At a charge of +1, it has 1 S at 2.43 Å and 2 Ga at 2.44 to 2.49 Å, where S had 2 Ga at 2.20 Å, and lies 1.1 Å off the site. At a charge of +3, it has 3 S at 2.38 to 2.62 Å and 1 Ga at 2.67 Å, where S had 2 Ga at 2.20 Å, and lies 1.5 Å off the site, and one Ga atom has moved 1.5 Å away from the defect's site.", "No charge more positive than +3 was calculated, though it may reach one, so a level may be missing. Only the nearest neighbours are listed, so longer bonds may be left out.", "HSE06 often makes so wide a gap too narrow, by a few tenths of an eV or, in the widest, by over 2 eV, so levels may lie further from one edge or both than is given, and one just inside the true gap may be missed."]}, "run_times": {"this_property": ["Our DFT code, r²SCAN single point (10 atoms, 48 k-points): 10 s on 4 vCPUs (AMD EPYC).", "Our DFT code, HSE06 single point with band energies (10 atoms, 48 k-points, bands at 3 k-points): 65 s on 16 vCPUs (AMD EPYC).", "Our DFT code, r²SCAN single point with band energies (10 atoms, 100 k-points, bands at 4 k-points): 10 s on 4 vCPUs (AMD EPYC).", "Our DFT code, r²SCAN DFPT Γ-point phonons, permittivity and Born charges with their ground state (10 atoms, 72 k-points, further k-points of its own for the field's response): 42 s on 16 vCPUs (AMD EPYC).", "pydefect, finite-size charge corrections, 30 runs: 2 to 4 s each on 4 vCPUs, summing to 79 s.", "Its runs, timed or not, include those on the perfect crystal, and the semilocal search for the defect's structures."]}}